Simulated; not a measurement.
{"formula": "BaMg2", "space_group": "P6_3/mmc", "property": "phonon spectrum", "method": {"name": "harmonic phonons by finite displacements in r²SCAN", "program": "The DFT code for the forces and phonopy 4.13 for the interpolation, with our own scripts for the force constants and sums", "known_error": "In our tests on crystals that r²SCAN makes metals without moments, the entropy at 298 K was typically 2% from the measured one and at worst 13% too low (13 crystals), the highest optical frequency at Γ, without any longitudinal shift, typically 4% and at worst 14% (14), and the zone's boundary wasn't tested."}, "notes": ["The force constants are from frozen waves at 4 distinct wavevectors, on a superlattice that is at least 13 Å across.", "The electrons are smeared by 0.15 eV, which weakens any anomaly that comes from the Fermi surface.", "The sums over the modes are given whether or not the crystal survives to each temperature, and leave out anharmonicity, thermal expansion and the electrons' part.", "The k-points can move a metal's low modes far: in our tests a denser mesh raised one by half in one metal, and made a large imaginary one real in another.", "An instability that the Fermi surface causes between the calculated wavevectors could be missed, as could a weak one to a uniform strain.", "The Debye temperature is that of a Debye spectrum with the same mean frequency, and can lie far from the usual one, which rests on the sound waves.", "The dispersion's lines are in the reciprocal axes of the conventional cell, and run from Γ up to the wave that doubles the primitive cell. A point with * is interpolated, which is least sure for the lowest branches, and can make a real mode imaginary."], "caution": "The crystal's structure or ground state is in some doubt; see the notes after the results.", "structure": {"cell": {"a": 6.679, "c": 10.549}, "sites": [["Ba", "4f", "1/3", "2/3", 0.0557], ["Mg", "2a", 0, 0, 0], ["Mg", "6h", 0.8402, 0.6804, 0.25]], "relaxed_in": "r²SCAN", "starting_structure": "a measured one from the Crystallography Open Database"}, "values": {"has_imaginary_modes": false, "highest_frequency_cm-1": 221, "optical_frequencies_at_gamma_cm-1": [49, 50, 50, 66, 67, 67, 73, 78, 78, 115, 115, 117, 117, 118, 139, 140, 146, 146, 147, 147, 155, 160, 160, 162, 162, 162, 171, 171, 174, 174, 201, 212, 220], "frequencies_at_zone_boundary_cm-1": {"A": [32, 32, 32, 32, 47, 47, 67, 67, 75, 75, 75, 75, 116, 116, 116, 116, 131, 131, 139, 139, 148, 148, 148, 148, 159, 159, 159, 159, 174, 174, 174, 174, 183, 183, 220, 220], "M": [45, 47, 49, 53, 55, 57, 57, 60, 63, 67, 70, 73, 113, 113, 115, 116, 121, 125, 128, 137, 145, 145, 151, 151, 154, 158, 159, 160, 167, 169, 171, 174, 176, 190, 212, 213], "L": [48, 48, 51, 51, 52, 52, 62, 62, 64, 64, 68, 68, 113, 113, 119, 119, 124, 124, 133, 133, 144, 144, 150, 150, 157, 157, 157, 157, 172, 172, 173, 173, 179, 179, 214, 214]}, "dispersion_cm-1": {"(ζ, 0, 0)": {"ζ = 0": [0, 0, 0, 49, 50, 50, 66, 67, 67, 73, 78, 78, 115, 115, 117, 117, 118, 139, 140, 146, 146, 147, 147, 155, 160, 160, 162, 162, 163, 171, 171, 174, 174, 201, 212, 220], "ζ = 1/4*": [28, 30, 46, 48, 53, 55, 59, 65, 69, 70, 71, 74, 114, 116, 116, 117, 118, 130, 132, 142, 146, 147, 150, 153, 157, 160, 160, 161, 166, 169, 171, 174, 175, 195, 212, 217], "ζ = 1/2": [45, 47, 49, 53, 55, 57, 57, 60, 63, 67, 70, 73, 113, 113, 115, 116, 121, 125, 128, 137, 145, 145, 151, 151, 154, 158, 159, 160, 167, 169, 171, 174, 176, 190, 212, 213]}, "(ζ, ζ, 0)": {"ζ = 0": [0, 0, 0, 49, 50, 50, 66, 67, 67, 73, 78, 78, 115, 115, 117, 117, 118, 139, 140, 146, 146, 147, 147, 155, 160, 160, 162, 162, 163, 171, 171, 174, 174, 201, 212, 220], "ζ = 1/3*": [46, 49, 50, 50, 57, 57, 60, 60, 63, 63, 71, 77, 108, 108, 115, 120, 122, 127, 127, 139, 139, 147, 149, 149, 158, 158, 159, 159, 168, 168, 169, 175, 175, 187, 212, 212], "ζ = 1/2": [45, 47, 49, 53, 55, 57, 57, 60, 63, 67, 70, 73, 113, 113, 115, 116, 121, 125, 128, 137, 145, 145, 151, 151, 154, 158, 159, 160, 167, 169, 171, 174, 176, 190, 212, 213]}, "(0, 0, ζ)": {"ζ = 0": [0, 0, 0, 49, 50, 50, 66, 67, 67, 73, 78, 78, 115, 115, 117, 117, 118, 139, 140, 146, 146, 147, 147, 155, 160, 160, 162, 162, 163, 171, 171, 174, 174, 201, 212, 220], "ζ = 1/4*": [17, 17, 29, 44, 44, 50, 66, 71, 71, 71, 77, 77, 115, 115, 117, 117, 121, 139, 140, 144, 147, 147, 147, 147, 159, 159, 161, 161, 172, 172, 172, 174, 174, 194, 216, 221], "ζ = 1/2": [32, 32, 32, 32, 47, 47, 67, 67, 75, 75, 75, 75, 116, 116, 116, 116, 131, 131, 139, 139, 148, 148, 148, 148, 159, 159, 159, 159, 174, 174, 174, 174, 183, 183, 220, 220]}}, "density_of_states": {"bin_width_cm-1": 20, "percent_of_modes": [0, 2, 16, 15, 0, 10, 11, 22, 15, 3, 5, 0]}, "mean_frequency_cm-1": 121, "mean_frequency_by_element_cm-1": {"Ba": 62, "Mg": 151}, "debye_temperature_of_the_mean_frequency_K": 233, "widest_gap_cm-1": 30, "branch_groups": [{"branches": 12, "range_cm-1": [0, 78], "kinetic_energy_percent": {"Ba": 93}}, {"branches": 22, "range_cm-1": [108, 201], "kinetic_energy_percent": {"Mg": 96}}, {"branches": 2, "range_cm-1": [212, 221], "kinetic_energy_percent": {"Mg": 100}}], "zero_point_energy_meV_per_atom": 22.5, "vibrational_free_energy_meV_per_atom": {"50 K": 21, "100 K": 15, "200 K": -11, "298 K": -49, "600 K": -209, "1000 K": -481}, "vibrational_entropy_J_per_K_mol_atoms": {"50 K": 6.7, "100 K": 17.3, "200 K": 32.1, "298 K": 41.6, "600 K": 58.7, "1000 K": 71.4}, "isochoric_heat_capacity_J_per_K_mol_atoms": {"50 K": 11.0, "100 K": 19.1, "200 K": 23.2, "298 K": 24.1, "600 K": 24.7, "1000 K": 24.9}, "isochoric_specific_heat_at_298_K_J_per_g_K": 0.389, "mean_on_site_force_constant_N_per_m": {"Ba": 36, "Mg": 34}, "rms_displacement_along_one_axis_at_298_K_Å": {"Ba": 0.137, "Mg": 0.14}, "rms_displacement_along_one_axis_at_0_K_Å": {"Ba": 0.047, "Mg": 0.071}, "rms_displacement_by_axis_at_298_K_Å": {"Ba": {"c": 0.139, "perpendicular to c": 0.136}, "Mg": {"c": 0.13, "perpendicular to c": 0.145}}}, "ground_state": {"method": "r²SCAN", "program": "dft", "energy_above_hull_meV_per_atom": 0, "magnetic_order": "none"}, "notes_on_the_results": {"notes": ["The zone's boundary is listed only where a wave doubles the cell. The softest mode there has 82% of its kinetic energy on Ba and 18% on Mg, and moves the atoms mostly perpendicular to c. Ba moves furthest.", "The remaining notes are on the crystal's structure and ground state.", "Learned potentials relaxed some other structures of this formula and put them higher, and DFT didn't calculate them, so one may still be lower."]}, "run_times": {"this_property": ["r²SCAN single point (12 atoms, 384 k-points): 20 s on 4 vCPUs (AMD EPYC).", "r²SCAN single point, 22 runs: from 36 s (12 atoms, 384 k-points) to 2.0 min (24 atoms, 192 k-points) on 16 vCPUs (AMD EPYC), summing to 29 min.", "phonopy, phonon spectrum and thermal properties from given force constants (12 atoms): 2 s on 4 vCPUs (AMD EPYC).", "phonopy, phonon density of states from given force constants (12 atoms): 1 s on 4 vCPUs (AMD EPYC).", "phonopy, phonon dispersion from given force constants (12 atoms): 2 s on 4 vCPUs (AMD EPYC).", "Together these used 7.9 vCPU-hours."]}}